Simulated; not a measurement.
{"formula": "PbSe", "space_group": "Fm-3m", "property": "effective masses", "method": {"name": "r²SCAN+rVV10 without spin–orbit coupling or phonons, as the bare bands' conductivity masses, averaged over each edge's carriers at 300 K", "program": "The DFT code and BoltzTraP2 26.3.1", "known_error": "In our tests on two lead chalcogenides, of whose gaps spin–orbit coupling takes much, masses without it were about four times the measured ones or more."}, "notes": ["The distance to the next band is the least at one k-point, among the states within 0.1 eV of the edge.", "The remaining notes are on the crystal's structure and ground state.", "Without spin–orbit coupling, the gap in r²SCAN+rVV10 of a compound of Pb, Bi or Po can be far wider than the real one, as it is in PbTe and Bi₂Te₃.", "With spin–orbit coupling a gap in r²SCAN+rVV10 is usually too narrow, so it needn't be nearer the real one than the gap without."], "caution": "Some of these results are doubtful; see the notes after them.", "structure": {"cell": {"a": 6.14}, "sites": [["Pb", "4a", 0, 0, 0], ["Se", "4b", 0.5, 0.5, 0.5]], "relaxed_in": "r²SCAN+rVV10", "starting_structure": "a guess, made by putting other elements into a known structure and scaling its cell"}, "values": {"electron_mass_mₑ": 0.17, "electron_density_of_states_mass_mₑ": 0.4, "effective_density_of_conduction_states_at_300_K_per_cm3": 6.2e+18, "conduction_bottom_at": "L", "distance_to_the_next_conduction_band_eV": 1.28, "hole_mass_mₑ": 0.15, "hole_density_of_states_mass_mₑ": 0.36, "effective_density_of_valence_states_at_300_K_per_cm3": 5.5e+18, "valence_top_at": "L", "distance_to_the_next_valence_band_eV": 1.49}, "measured": ["The measured electron mass is 0.04 ± 0.008 mₑ, the transverse mass, at 4 K (quoted by Egerton, thesis, 1968).", "The measured hole mass is 0.034 ± 0.007 mₑ, the transverse mass, at 4 K (quoted by Egerton, thesis, 1968).", "A mass that is measured cold, with few carriers, is for the band's edge, and in a polar crystal is raised by phonons, unless it has been corrected for that. A light band usually flattens away from its edge, so a mean over warm carriers is somewhat heavier.", "Measured: electron mass 0.07 m_e (300 K).", "Measured: hole mass 0.34 m_e (300 K).", "Measured: hole mass 0.34 m_e (weighted average).", "Measured: hole mass 0.34 m_e (halite)."], "ground_state": {"method": "r²SCAN+rVV10", "program": "dft", "energy_above_hull_meV_per_atom": 0, "magnetic_order": "none"}, "notes_on_the_results": {"notes": ["Spin–orbit coupling, which is left out, takes much of HSE06's gap, so the real masses may be far from these, and even several times lighter.", "The valence band comes within 0.02 eV of its top at L too.", "Spin–orbit coupling may invert these bands, which would make these masses false.", "The remaining notes are on the crystal's structure and ground state.", "The crystal's relaxation began in space group R3m with 2 atoms in the primitive cell, and ended within 0.03 Å of the higher symmetry of space group Fm-3m.", "The crystal's strongest bonds, judged by their lengths, formed layers before its relaxation, and now form a three-dimensional network.", "An estimate puts this formula's other structure higher. It rests on a stored DFT result in the DFT code's r²SCAN+rVV10."]}, "run_times": {"this_property": ["r²SCAN+rVV10 single point with band energies, 5 runs (2 atoms, 7×7×7 k-mesh): from 8 s (bands at 111 k-points) to 9 s (bands at 259 k-points) on 4 vCPUs (AMD EPYC), summing to 41 s.", "BoltzTraP2, band interpolation and Boltzmann transport (2 atoms, 2 bands, 629 irreducible k-points): 8 s on 4 vCPUs (Intel Xeon).", "Together these used 3.3 vCPU-minutes."]}}